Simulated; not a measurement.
{"formula": "LaCoNiH6", "space_group": "P-6m2", "property": "magnetic ground state among collinear orders", "method": {"name": "r²SCAN", "program": "dft", "known_error": "On metals of V to Ni other than oxides and halides in our tests, it told rightly whether a magnet has a net moment or is an antiferromagnet in 82 of 96, made strong magnets' net moments 14% too large on average, and gave moments to 13 of 22 that have no magnetic order. Its competing phases and elements may have used any of our builds. Put on one zero, their energies agreed within 0.13 meV per atom in nine of ten, but about one magnetic run in fifty ended in another state."}, "notes": ["The moments are spins alone, and a site's is that within a sphere whose radius is about 0.4 of its atom's shortest bond.", "Moments that are too large can reverse the polarisation's sign, as they do in iron.", "In our tests r²SCAN made most magnetic metals' net moments too large, a few by over half. A weak moment can be several times too large, and even a large one may not be real.", "r²SCAN puts the magnetic metals Cr, Fe and Co too low in energy beside many of their compounds, so this crystal's energy above the hull may be too high."], "caution": "Some of these results are doubtful; see the notes after them.", "values": {"magnetic_order": "ferromagnetic", "kind_of_order_is_decided_in_this_method": false, "net_moment_μB_per_formula_unit": 1.24, "magnetisation_T": 0.19, "site_moments_μB": {"Co": 1.01, "Ni": 0.1}, "spin_polarisation_at_fermi_level_percent": -51, "list_of_orders_from_another_structure_or_filling": [{"order": "spins opposed in all of the Co–Co pairs at 4.34 Å and 2/3 at 4.48 Å (0.8 μB on Co)", "energy_meV_per_magnetic_atom": -8.6}, {"order": "spins opposed in none of the Co–Co pairs at 4.34 Å and 2/3 at 4.48 Å (0.8 μB on Co)", "energy_meV_per_magnetic_atom": -4.9}, {"order": "parallel spins (0.8 μB on Co)", "energy_meV_per_magnetic_atom": 0}, {"order": "spins opposed in all of the Co–Co pairs at 4.34 Å and none at 4.48 Å (0.7 μB on Co)", "energy_meV_per_magnetic_atom": 0.5}]}, "structure": {"cell": {"a": 4.446, "c": 4.444}, "sites": [["La", "1a", 0, 0, 0], ["Co", "1d", "1/3", "2/3", 0.5], ["Ni", "1f", "2/3", "1/3", 0.5], ["H", "6n", 0.4987, 0.5013, 0.2685]], "relaxed_in": "r²SCAN", "starting_structure": "a calculated one from the Alexandria database"}, "ground_state": {"method": "r²SCAN", "program": "dft", "energy_above_hull_meV_per_atom": 46}, "notes_on_the_results": {"notes": ["By their coarse meshes of k-points, the list's energies can be several meV off.", "The runs in the list of orders had another structure, spin state or filling of the orbitals than the ground state, so their energies don't measure the coupling of its spins.", "The polarisation is averaged over about 0.1 eV, and is negative since it favours the minority spin.", "The magnetic order is undecided, since an order that lay near or below parallel spins in rougher runs has no final run on this structure. The values are for the lowest that has one.", "This is the lowest state found from nine collinear starts. The list's distances and energies, per Co, are from rougher runs with fewer k-points, on the structure to which parallel spins first relaxed. With the two compared states relaxed and with the full k-points, the best other state lies 7.1 meV per Co higher. The list leaves out further states, from +0.6 up.", "Parallel spins gain 47 meV per Co by a distortion that changes the crystal's symmetry, to which an opposed order led.", "A distortion to a lower symmetry strains the crystal by up to 0.4% and shifts atoms by up to 0.04 Å, which is averaged out in the structure that is given.", "Another order, which lay 4.9 meV per Co below parallel spins in the rougher runs, has no final run on this state's structure. So their lead may be smaller."]}}